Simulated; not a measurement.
{"formula": "Tl4SeIF", "space_group": "P2_1/m", "property": "relaxed structure and formation energy", "method": {"name": "r²SCAN+rVV10", "program": "our DFT code"}, "notes": ["The values with spin–orbit coupling rest on a further run, with no atom moved. All the others leave it out. In our tests on six compounds, our DFT code and VASP differed by 0.01 eV per atom on average in the coupling's effect on the formation energy.", "The hull is built from a list of measured and predicted phases of these elements, in the same method. Most of those were relaxed by a learned potential and then loosely by DFT, which in a few left the potential's cell as it was.", "Without spin–orbit coupling, which lowers free atoms of Tl, Pb, Bi and Po, the cohesive energy is too high.", "A label such as Tl1 counts that element's sites, in the structure's order.", "Our list of phases has no other structure of this formula, so none was compared.", "Without spin–orbit coupling, a narrow gap in r²SCAN+rVV10 of a compound of Sb, Te, Hg or Tl can be too wide as well as too narrow.", "With spin–orbit coupling a gap in r²SCAN+rVV10 is usually too narrow, so it needn't be nearer the real one than the gap without."], "values": {"formation_energy_eV_per_atom": -0.904, "energy_above_hull_meV_per_atom": 34, "cohesive_energy_eV_per_atom": 2.97, "band_gap_eV": 1.18, "gap_is_direct": false, "least_direct_gap_eV": 1.6, "density_g_per_cm3": 8.14, "volume_Å3_per_atom": 30.37, "magnetic_order": "none", "formation_energy_with_spin_orbit_eV_per_atom": -0.824, "band_gap_with_spin_orbit_eV": 1.03, "least_direct_gap_with_spin_orbit_eV": 1.46, "dimensions_of_bonding": 3, "is_polar": false, "nearest_neighbours_Å": {"Tl–F": 2.45, "Tl–Se": 2.94, "Tl–I": 3.48}, "neighbours": {"Tl1": "1 F at 2.53 Å, 1 Se at 2.94 Å (F–Tl–Se 82°) and 1 I at 3.48 Å [TlFSeI, flat, with angles of 82, 91 and 173°]", "Tl2": "1 F at 2.45 Å, 1 Se at 3.44 Å, 4 I (2 at 3.56, 1 at 3.57 and 1 at 4.05 Å) and 4 Tl (2 at 3.73 and 2 at 3.98 Å)", "Tl3": "1 F at 2.50 Å, 2 Se at 3.11 and 3.17 Å, 4 Tl at 3.30 to 3.73 Å and 2 I at 3.74 and 3.78 Å [1 more I at 4.35 Å]", "Se": "6 Tl at 2.94 to 3.44 Å", "I": "9 Tl at 3.48 to 4.05 Å", "F": "4 Tl (1 at 2.45, 2 at 2.50 and 1 at 2.53 Å)"}, "lowest_mixture_of_other_formulas": [{"formula": "Tl5Se2I", "space_group": "I4/mcm", "share_of_atoms": 0.49, "formation_energy_eV_per_atom": -0.513, "structure_is_from": "the Materials Project"}, {"formula": "TlF", "space_group": "Pbcm", "share_of_atoms": 0.286, "formation_energy_eV_per_atom": -1.889, "structure_is_from": "the Materials Project"}, {"formula": "Tl6SeI4", "space_group": "P4/mnc", "share_of_atoms": 0.225, "formation_energy_eV_per_atom": -0.655, "structure_is_from": "the Materials Project"}], "energy_above_that_mixture_meV_per_atom": 34}, "structure": {"cell": {"a": 6.586, "b": 6.954, "c": 10.152, "beta": 113.86}, "sites": [["Tl", "2e", 0.1001, 0.25, 0.4403], ["Tl", "2e", 0.1425, 0.25, 0.875], ["Tl", "4f", 0.3977, 0.0129, 0.2652], ["Se", "2e", 0.73, 0.25, 0.5317], ["I", "2e", 0.7289, 0.25, 0.0808], ["F", "2e", 0.3296, 0.25, 0.7098]], "relaxed_in": "r²SCAN+rVV10", "before_relaxation": {"source": "a calculated one from the Alexandria database", "space_group": "P2_1/m", "cell": {"a": 7.136, "b": 7.237, "c": 9.934, "beta": 110.93}, "sites": [["Tl", "2e", 0.0798, 0.25, 0.4298], ["Tl", "2e", 0.1206, 0.25, 0.8646], ["Tl", "4f", 0.4342, 0.0128, 0.2747], ["Se", "2e", 0.7539, 0.25, 0.556], ["I", "2e", 0.7594, 0.25, 0.0635], ["F", "2e", 0.3211, 0.25, 0.6964]]}}, "notes_on_the_results": {"notes": ["DFT reaches this structure both by itself and after a learned potential has taken the relaxation's first steps. No distortion of lower symmetry was looked for, except any that an order of spins or orbitals brings, so the crystal may be unstable against one.", "Through its 1 Se, 1 I and 1 F, Tl1 shares edges with 3 Tl, and corners with 10 Tl (Tl–F/I/Se–Tl 81 to 141°). Through its 1 Se, 4 I and 1 F, Tl2 shares faces with 2 Tl, edges with 9 Tl, and corners with 16 Tl (Tl–I/Se–Tl 81 to 155°). Through its 2 Se, 2 I and 1 F, Tl3 shares faces with 2 Tl, edges with 6 Tl, and corners with 11 Tl (Tl–F/Se/I–Tl 101 to 154°).", "The formation energy is relative to hcp Tl, trigonal Se, solid I₂ and F₂ molecules.", "No moments survive from a start with parallel spins.", "The band gap is indirect, from a point near k = (0.5, 0.3, 0) to a point near k = (0.28, 0, 0.21). The least direct gap lies at a point near k = (0.5, 0.09, 0). Here k is in the reciprocal axes of the conventional cell."], "on_the_method": {"known_error": "On compounds with a large volume per atom in our tests, it missed measured formation enthalpies by 0.06 eV per atom and volumes by 1.7% on average. Its competing phases and elements may have used any of our builds. Put on one zero, their energies agreed within 0.13 meV per atom in nine of ten, but about one magnetic run in fifty ended in another state."}}, "run_times": {"relaxation_and_ground_state": ["The learned potential PET-MAD, first guess at the structure, which DFT may not use (14 atoms): 12 s on 4 vCPUs (Intel Xeon).", "Our DFT code, r²SCAN+rVV10 single point, 3 runs (14 atoms): from 13 s (18 k-points) to 34 s (24 k-points, spin-polarised) on 4 vCPUs (Intel Xeon), summing to 80 s.", "Our DFT code, r²SCAN+rVV10 relaxation, 4 runs (14 atoms): from 12 s (18 k-points, 7 steps) to 21 s (24 k-points, 8 steps) on 16 vCPUs (Intel Xeon), summing to 59 s.", "Our DFT code, r²SCAN+rVV10 single point with band energies, 3 runs (14 atoms, 24 k-points): from 19 s (bands at 71 k-points) to 28 s (bands at 80 k-points) on 16 vCPUs (Intel Xeon), summing to 73 s.", "Our DFT code, r²SCAN+rVV10+SOC single point with band energies, 2 runs (14 atoms, 18 k-points): 21 s (bands at 15 k-points) and 45 s (with a search for the band edges over many further k-points) on 16 vCPUs (Intel Xeon).", "Together these used 59 vCPU-minutes."]}}